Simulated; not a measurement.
{"formula": "Pt5AlP", "space_group": "P4/mmm", "property": "electron–phonon coupling and superconductivity", "method": {"name": "Harmonic phonons and their coupling to the electrons by linear response in r²SCAN, without spin–orbit coupling, and then the isotropic Eliashberg equations, with an assumed μ* of 0.13, the conventional value (arXiv:cond-mat/9604124), which we take at the phonons' root mean square energy", "program": "dft", "known_error": "In our tests on 39 superconductors it gave 0.3 to 5.5 times the measured transition temperature, and typically 1.3 times, on 20 its λ was typically 1.5 times the value inferred from experiment, and a few metals that hardly superconduct, or don't, got transitions of up to 12 K."}, "notes": ["The mesh of phonons stands for a supercell 12 Å wide. The electrons' smearing of 0.4 eV, with which the phonons were calculated, can hide a weak charge-density wave. For the sums over the Fermi surface, the phonons and their coupling were interpolated onto a much denser mesh.", "Spin–orbit coupling is left out, which may matter with Pt.", "A transition temperature of zero means that none was found down to 0.1 K."], "structure": {"cell": {"a": 3.915, "c": 6.829}, "sites": [["Pt", "1a", 0, 0, 0], ["Pt", "4i", 0, 0.5, 0.2874], ["Al", "1c", 0.5, 0.5, 0], ["P", "1b", 0, 0, 0.5]], "relaxed_in": "r²SCAN", "starting_structure": "a calculated one from the Materials Project"}, "values": {"electron_phonon_coupling_lambda": 0.15, "lambda_by_the_element_that_moves": {"Pt": 0.13, "Al": 0.01, "P": 0.02}, "three_lowest_branches_share_of_lambda_percent": 39, "most_strongly_coupled_share_of_the_zone_that_gives_half_of_lambda_percent": 24, "superconducting_temperature_K": 0.0, "superconducting_temperature_at_other_mu_star_K": {"0.10": 0, "0.16": 0}, "superconducting_temperature_anisotropic_K": 0.0, "sommerfeld_coefficient_with_phonon_enhancement_mJ_per_K2_per_mol_of_formula_units": 2.4, "states_of_both_spins_at_fermi_level_per_eV_per_atom": 0.13, "plasma_energy_eV": 3.0, "root_mean_square_fermi_speed_1e6_m_per_s": 0.65, "coupling_weighted_logarithmic_mean_phonon_energy_meV": 10, "coupling_weighted_root_mean_square_phonon_energy_meV": 18, "lambda_times_mean_square_phonon_energy_meV2": 47, "phonon_energy_below_which_half_of_lambda_lies_meV": 9.4, "highest_phonon_energy_meV": 44}, "ground_state": {"method": "r²SCAN", "program": "dft", "energy_above_hull_meV_per_atom": 0, "magnetic_order": "none"}, "notes_on_the_results": {"notes": ["With an eighth of the points on the mesh for the Fermi surface, λ comes out 2% higher. The full mesh's density of states is within 3% of the converged one. The phonons' own mesh wasn't refined. At q = (0.5, 0, 0), q = (0.5, 0, 0.5), q = (0.5, 0.5, 0) and q = (0.5, 0.5, 0.5) in the reciprocal axes of the cell that is given, where a distortion would double the primitive cell, the phonons are merely interpolated, so an instability there could be missed."]}, "run_times": {"this_property": ["r²SCAN single point, 2 runs (7 atoms): 4 s (96 k-points) and 12 s (810 k-points) on 4 vCPUs (Intel Xeon).", "r²SCAN relaxation (7 atoms, 384 k-points, 2 steps): 11 s on 4 vCPUs (Intel Xeon).", "r²SCAN DFPT electron–phonon coupling with its ground state, Boltzmann resistivity and Eliashberg equations (7 atoms, 486 k-points, 18-point q-mesh, 9,216-point fine k- and q-mesh): 6.7 min on 60 vCPUs (Intel Xeon).", "Together these used 6.7 vCPU-hours."]}}